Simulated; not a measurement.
{"formula": "Li6Ir2O7", "space_group": "P-1", "property": "refractive index and optical absorption", "method": {"name": "r²SCAN by independent particles, moved to HSE06's gap, without excitons, local fields, phonons or spin–orbit coupling", "program": "dft", "known_error": "In our tests on 54 crystals with direct gaps over 1.2 eV, it missed the refractive index measured below the gap by 3% on average, while Abbe numbers were about a quarter too high, and absorption near the edge was often only half the measured."}, "notes": ["The onsets share the error of HSE06's gap. We have no test on such crystals, and in our tests on nine compounds of Pd, Pt or Ir without moments, none an oxide, fluoride or chloride, HSE06 missed the measured gap by 0.3 eV on average, either way.", "Coordinates of k are in the reciprocal axes of the conventional cell."], "caution": "Some of these results are doubtful; see the notes after them.", "structure": {"cell": {"a": 5.022, "b": 4.993, "c": 5.863, "alpha": 72.69, "beta": 89.71, "gamma": 83.59}, "sites": [["Li", "2i", 0.1221, 0.2716, 0.1698], ["Li", "2i", 0.1217, 0.3011, 0.6912], ["Li", "2i", 0.4326, 0.7235, 0.5631], ["Ir", "2i", 0.3814, 0.7714, 0.0609], ["O", "1a", 0, 0, 0], ["O", "2i", 0.2404, 0.5262, 0.3559], ["O", "2i", 0.2743, 0.5097, 0.8868], ["O", "2i", 0.4921, 0.0036, 0.2644]], "relaxed_in": "r²SCAN", "starting_structure": "a calculated one from the Open Quantum Materials Database"}, "values": {"refractive_index_at_long_wavelengths": 2.52, "electronic_permittivity": 6.35, "refractive_index_at_589_nm": 2.23, "refractive_index_at_589_nm_by_polarisation": {"at 28° from b": 1.89, "at 45° from a": 2.15, "at 46° from a": 2.67}, "birefringence_at_long_wavelengths": 0.778, "birefringence_at_589_nm": 0.782, "abbe_number": null, "onset_of_direct_absorption_at_1_per_μm_eV": 1.45, "onset_above_band_gap_eV": 0.06, "onset_of_direct_absorption_at_10_per_μm_eV": 1.51, "direct_absorption_at_589_nm_per_μm": 11, "efficiency_of_an_ideal_solar_cell_0.5_μm_thick_by_direct_absorption_percent": 30.7}, "ground_state": {"method": "r²SCAN", "program": "dft", "energy_above_hull_meV_per_atom": 51, "magnetic_order": "none"}, "notes_on_the_results": {"notes": ["Every transition is moved up by 1.11 eV, which makes the least direct gap 1.45 eV, as in HSE06. The band gap in HSE06 is 1.39 eV, and without phonons nothing is absorbed between the two.", "The transition across r²SCAN's least direct gap, at the zone-boundary point k = (0.5, 0.5, 0), is weak: its Kane energy 2|p|²/m is 0.03 eV, as a mean over polarisations. No transition at that point up to 3.0 eV higher has a mean Kane energy of 1 eV. But absorption is strong just above that gap, so the transition across the least direct gap doesn't describe the edge.", "Some polarisation reaches 1 per μm at 1.45 eV, and at 1.59 eV all of them do, a spread of 0.14 eV. The first polarisation lies at 35° from b and the last at 5° from a, 83° apart.", "Up to 8 eV, the mean ε₂, smoothed by 0.1 eV, has peaks of 4.3 at 1.7 eV, 12 at 3.3 eV, 2.2 at 4.7 eV and 6.2 at 6.6 eV.", "Light of 589 nm lies above the direct gap, so the index there is the real part of a complex one, which we haven't tested and which can change fast with the wavelength. The mean index rises by 0.1460 from 656 to 486 nm, for an Abbe number of 8.4, which doesn't count, since the crystal absorbs at or near those wavelengths.", "Sunlight (AM1.5G) offers 33.2 mA/cm² above the band gap of 1.39 eV, of which a film 500 nm thick on a mirror, with no reflection at its front, absorbs 30.5 by direct transitions. With only the radiative loss of a perfect absorber with that gap, a film's efficiency would be 30.7%. That is as uncertain as the absorption near the edge.", "The shift exceeds the gap that it corrects, so the strength of the absorption near the edge is uncertain. If p, d or f levels of Ir form a band edge, spin–orbit coupling mixes them, which can brighten a weak or forbidden transition, though not one that parity forbids, and can shrink the spread between polarisations.", "Spin–orbit coupling, which is left out, narrows the least direct gap by 0.20 eV, and may move the onsets by as much.", "The remaining notes are on the crystal's structure and ground state.", "In r²SCAN, a gap as narrow as this crystal's is often half the real one, or less."]}, "run_times": {"this_property": ["HSE06 single point with band energies (15 atoms, 140 k-points, bands at 7 k-points): 37 s on 16 vCPUs (Intel Xeon).", "r²SCAN single point with independent-particle optics (15 atoms, 240 k-points, 120-point k-mesh for the optics, 93 bands, k·p interpolation between the k-points): 29 s on 16 vCPUs (Intel Xeon).", "r²SCAN single point with independent-particle optics (15 atoms, 240 k-points, 1 k-point for the optics, 28 empty bands): 14 s on 16 vCPUs (Intel Xeon).", "Together these used 21 vCPU-minutes."]}}